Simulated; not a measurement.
{"formula": "AgZn2InTe4", "space_group": "I-42m", "property": "point defect", "of": {"defect": "N on Te's site"}, "method": {"name": "DD-RSH-CAM supercell at one k-point, with the atoms held where r²SCAN+rVV10 left them after a search in PBEsol, and corrected for its size", "program": "VASP 6.6.1, with our DFT code for the band gap and the permittivities, and pydefect 0.10.1 for the correction", "known_error": "Four deep acceptors' levels were 0.4 to 1.2 eV deeper than measured."}, "notes": ["Charges from +1 to −1 were calculated, in a supercell of 48 atoms whose images lie 11.7 Å apart. There, at one mean-value k-point, away from Γ, VASP relaxed ten defect structures with PBEsol, and then, with r²SCAN+rVV10, the best at each charge that the defect held. A relaxation stops, often at its first step in the second functional, once it is predicted to gain under 4 meV more in the first or 8 meV in the second, and that gain is counted. One that runs out of steps may have up to 50 meV left. The size correction (after Kumagai and Oba) uses a static permittivity of 11.1 to 11.4 by axis.", "Only the nearest neighbours are listed, so longer bonds may be left out.", "A shallow level's depth isn't the hybrid's own, since the model takes its mass and permittivity from the study in r²SCAN.", "The remaining notes are on the crystal's structure and ground state.", "r²SCAN+rVV10 puts Cu's and Ag's filled d levels too high, so such a compound's gap is typically 0.6 to 1.1 eV too narrow, and can close.", "With spin–orbit coupling a gap in r²SCAN+rVV10 is usually too narrow, so it needn't be nearer the real one than the gap without."], "caution": "Some of these results are doubtful; see the notes after them.", "structure": {"cell": {"a": 6.259, "c": 12.526}, "sites": [["Ag", "2a", 0, 0, 0], ["Zn", "4d", 0, 0.5, 0.25], ["In", "2b", 0, 0, 0.5], ["Te", "8i", 0.2472, 0.2472, 0.1335]], "relaxed_in": "r²SCAN+rVV10", "starting_structure": "a calculated one from the Materials Project"}, "values": {"host_band_gap_eV": 1.89, "stable_charges": [0, -1], "transition_levels": [{"charges": "0/-1", "above_valence_band_eV": 0.05, "below_conduction_band_eV": 1.84, "kind": "shallow acceptor"}]}, "ground_state": {"method": "r²SCAN+rVV10", "program": "our DFT code", "energy_above_hull_meV_per_atom": 10, "magnetic_order": "none"}, "notes_on_the_results": {"notes": ["VASP then ran DD-RSH-CAM on two of the defect's structures and on the perfect cell, with the atoms held. Those are the states that were stable in r²SCAN or might become so, and the hybrid hasn't tested any other charge. The valence-band top is the perfect cell's highest level, moved by r²SCAN's step from its k-point to the true top, and the gap of 1.9 eV is DD-RSH-CAM's by our DFT code. These values leave out spin–orbit coupling, which narrows the ground state's gap by 0.24 eV. DD-RSH-CAM's share of exact exchange falls from 100% at short range to 12% at long range, which is the inverse of the crystal's electronic permittivity, and is half way between at 0.4 Å.", "As the Fermi level rises through the gap, the defect's charge goes from 0 to −1. (0/−1) is shallow: no deeper state of its hole was found, and a hydrogen-like model with a calculated band mass of 0.5 free-electron masses binds it by roughly 0.054 eV. No positive state was found to be stable in the gap.", "Counting from the valence-band top, the study from r²SCAN+rVV10's energies, in HSE06's gap of 1.5 eV, has (0/−1) shallow, about 0.054 eV from the valence-band top by a hydrogen-like model.", "At a charge of −1, it has 2 Zn at 1.96 Å, 1 In at 2.14 Å and 1 Ag at 2.26 Å, where Te had 2 Zn at 2.65 Å, 1 Ag at 2.75 Å and 1 In at 2.79 Å.", "In DD-RSH-CAM some of the charge is in a band at a charge of 0, so that state is left out.", "These further numbers aren't settled. A state at a charge of 0 isn't counted, since some of the charge is in a band. If it is counted, then by DD-RSH-CAM's own states, at 0 and −1, (0/−1) lies 0.05 eV above the valence-band top. The energy of so spread a hole depends on the cell. At its one k-point, the perfect crystal's highest filled level lies 0.29 eV below the valence-band top, and the hole gains up to 0.19 eV by exchange with itself."]}, "run_times": {"this_property": ["Our DFT code, r²SCAN DFPT permittivity and Born charges with their ground state (8 atoms, 5×5×5 k-mesh, 7×7×7 k-mesh for the density and further k-points of its own for the field's response): 4.7 min on 4 vCPUs (Intel Xeon 6975P-C).", "Our DFT code, RPA@r²SCAN dielectric matrix at one q-point with its ground state (8 atoms, 4 k-points, 1,024 empty bands, 150 eV screening cutoff): 40 s on 16 vCPUs (AMD EPYC).", "Our DFT code, DD-RSH-CAM single point (8 atoms, 75 k-points): 60 s on 16 vCPUs (AMD EPYC).", "Our DFT code, DD-RSH-CAM's screened stand-in single point with band energies (8 atoms, 75 k-points, bands at 3 k-points): 1.8 min on 16 vCPUs (AMD EPYC).", "Our DFT code, r²SCAN single point, 2 runs (8 atoms): 7 s (36 k-points) and 28 s (147 k-points) on 4 vCPUs.", "Our DFT code, r²SCAN single point with band energies, 2 runs (8 atoms, 36 k-points): 11 s (bands at 10 k-points) and 14 s (bands at 39 k-points) on 4 vCPUs (Intel Xeon 6975P-C).", "Our DFT code, HSE06 single point with band energies (8 atoms, 75 k-points, bands at 3 k-points): 88 s on 16 vCPUs (AMD EPYC).", "Our DFT code, r²SCAN single point with band energies (8 atoms, 75 k-points, bands at 4 k-points): 11 s on 4 vCPUs (AMD EPYC).", "Our DFT code, r²SCAN DFPT Γ-point phonons, permittivity and Born charges with their ground state (8 atoms, 5×5×5 k-mesh, 7×7×7 k-mesh for the density and further k-points of its own for the field's response): 1.7 min on 16 vCPUs (AMD EPYC).", "pydefect, finite-size charge corrections, 10 runs: 2 to 3 s each on 4 vCPUs (AMD EPYC), summing to 25 s.", "Its runs, timed or not, include those on the perfect crystal, and the semilocal search for the defect's structures."]}}